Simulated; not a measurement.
{"series": "CoCl2* + Si* → CoCl* + SiCl*, on the clean faces of conductors", "what_changes": "the face", "about": "These values are gathered from the members' own records, and the series may have further members that aren't given here. A pair of members is compared in the methods that have both. The methods disagree on it if two put it in opposite orders, each by more than any stated margin, and it's otherwise too close to tell if one is within that margin. Signs are counted likewise. A percentage is null where the mean size is within the margin. Agreement between methods doesn't show that they're right.", "quantities": [{"quantity": "the reaction's energy, in eV", "methods_and_checks": ["Plane-wave PAW DFT. rev-vdW-DF2 made the structures and vibrations, from starts that learned potentials proposed, and r²SCAN+rVV10, optB88-vdW and RPBE are single points on those structures. optB88-vdW is close kin to rev-vdW-DF2, so their agreement shows little, and RPBE has no dispersion, so it binds large fragments too weakly. A star marks what is adsorbed. Each fragment is alone in its cell on a clean face, where a film that grows is crowded and rough. Energies are electronic, with no zero-point energy unless they say so. Against 9 binding energies of H, O and small molecules on Ru, Rh and Ir, derived from measurements, the mean absolute error was 0.33 eV (29% of the mean size) in rev-vdW-DF2, 0.49 (43%) in r²SCAN+rVV10, 0.33 (29%) in optB88-vdW and 0.29 (25%) in RPBE. In rev-vdW-DF2, all of them were too strong. RPBE's error is mostly that of NH₃ and two alkanes, which it binds too weakly or not at all. In rev-vdW-DF2, 7 differences between them of over 0.2 eV (0.61 on average) were 25% off, and 100% had the right sign. So rev-vdW-DF2 missed our pass mark (0.2 eV and 25%, with differences under 50% off and 85% right in sign). Trends between faces are barely tested. No measured case had a halogen, a precursor or a large ligand, or was on Mo or a compound. In all 26 whole reactions that were checked against tabulated enthalpies (of metal halides, carbonyls and RuO₄), all four methods put the way from the gaseous precursor to the film too far uphill, by a mean 1.6 to 1.9 eV a molecule (47% to 57% of the mean size). Their spread doesn't show this error, and how it's shared among the steps is unknown."], "members": [{"member": "Co(0001)", "rev-vdW-DF2": 0.14, "r²SCAN+rVV10": 0.01, "optB88-vdW": 0.13, "RPBE": -0.5}, {"member": "CoSi(100)", "note": "CoCl* has a moment, but r²SCAN+rVV10 would make the whole slab a magnet. So that method ran without spin, and its energy includes rev-vdW-DF2's change with spin, of -0.07 eV.", "rev-vdW-DF2": 0.44, "r²SCAN+rVV10": 0.62, "optB88-vdW": 0.41, "RPBE": 0.32}, {"member": "CoSi₂(110)", "rev-vdW-DF2": -1.29, "r²SCAN+rVV10": -1.47, "optB88-vdW": -1.0, "RPBE": -1.36}, {"member": "CoSi₂(111)", "rev-vdW-DF2": -0.31, "r²SCAN+rVV10": -0.45, "optB88-vdW": -0.29, "RPBE": -0.54}], "agreement": {"margin": 0.05, "all methods but RPBE": {"on_each_member's_sign": {"agree": 3, "disagree": 0, "too_close_to_tell": 1}, "on_each_pair's_order": {"agree": 6, "disagree": 0}}, "all methods": {"on_each_member's_sign": {"agree": 3, "disagree": 1}, "on_each_pair's_order": {"agree": 5, "disagree": 0, "too_close_to_tell": 1}}, "r²SCAN+rVV10 against rev-vdW-DF2": {"on_each_member's_sign": {"agree": 3, "disagree": 0, "too_close_to_tell": 1}, "on_each_pair's_order": {"agree": 6, "disagree": 0}, "mean_difference": -0.0675, "mean_absolute_difference_as_percent_of_the_mean_size": 28.9, "mean_absolute_difference_in_changes_between_members_as_percent_of_their_mean_size": 19.3}, "optB88-vdW against rev-vdW-DF2": {"on_each_member's_sign": {"agree": 4, "disagree": 0}, "on_each_pair's_order": {"agree": 6, "disagree": 0}, "mean_difference": 0.0675, "mean_absolute_difference_as_percent_of_the_mean_size": 16.1, "mean_absolute_difference_in_changes_between_members_as_percent_of_their_mean_size": 17.6}, "RPBE against rev-vdW-DF2": {"on_each_member's_sign": {"agree": 3, "disagree": 1}, "on_each_pair's_order": {"agree": 5, "disagree": 0, "too_close_to_tell": 1}, "mean_difference": -0.265, "mean_absolute_difference_as_percent_of_the_mean_size": 48.6, "mean_absolute_difference_in_changes_between_members_as_percent_of_their_mean_size": 32.3}}}, {"quantity": "the barrier, as the rise from the reactants to the highest of them, the top and the products, in eV", "methods_and_checks": ["Plane-wave PAW DFT. rev-vdW-DF2 made the structures and vibrations, from starts that learned potentials proposed, and r²SCAN+rVV10, optB88-vdW and RPBE are single points on those structures. optB88-vdW is close kin to rev-vdW-DF2, so their agreement shows little, and RPBE has no dispersion, so it binds large fragments too weakly. A star marks what is adsorbed. Each fragment is alone in its cell on a clean face, where a film that grows is crowded and rough. Energies are electronic, with no zero-point energy unless they say so. Against 15 barriers of small molecules on Ru, Rh, Ir and NiAl, derived from measurements (three are those of functionals that match molecular beams, one of them RPBE), the mean absolute error was 0.41 eV (46% of the mean size) in rev-vdW-DF2, 0.50 (55%) in r²SCAN+rVV10, 0.35 (39%) in optB88-vdW and 0.16 (18%) in RPBE. On average rev-vdW-DF2 put the 7 from the gas 0.56 eV (77%) too low, the 5 splittings on the surface 0.29 eV (31%) too low and the 3 recombinations 0.28 eV (22%) too high. In rev-vdW-DF2, 29 differences between them of over 0.2 eV (0.87 on average) were 58% off, and 86% had the right sign. So rev-vdW-DF2 missed our pass mark (0.2 eV and 25%, with differences under 50% off and 85% right in sign). RPBE met it. Trends between faces are barely tested. No measured case had a halogen, a precursor or a large ligand, or was on Mo or a silicide. In all 26 whole reactions that were checked against tabulated enthalpies (of metal halides, carbonyls and RuO₄), all four methods put the way from the gaseous precursor to the film too far uphill, by a mean 1.6 to 1.9 eV a molecule (47% to 57% of the mean size). Their spread doesn't show this error, and how it's shared among the steps is unknown."], "members": [{"member": "Co(0001)", "rev-vdW-DF2": 0.38, "r²SCAN+rVV10": 0.09, "optB88-vdW": 0.41, "RPBE": 0.15}, {"member": "CoSi(100)", "note": "CoCl* has a moment, but r²SCAN+rVV10 would make the whole slab a magnet. So that method ran without spin, and its energy includes rev-vdW-DF2's change with spin, of -0.07 eV. ", "rev-vdW-DF2": 0.44, "r²SCAN+rVV10": 0.62, "optB88-vdW": 0.41, "RPBE": 0.32}, {"member": "CoSi₂(110)", "rev-vdW-DF2": 0.44, "r²SCAN+rVV10": 0.61, "optB88-vdW": 0.42, "RPBE": 0.44}, {"member": "CoSi₂(111)", "rev-vdW-DF2": 0.51, "r²SCAN+rVV10": 0.58, "optB88-vdW": 0.41, "RPBE": 0.56}], "agreement": {"margin": 0.05, "all methods but RPBE": {"on_each_member's_sign": {"agree": 4, "disagree": 0}, "on_each_pair's_order": {"agree": 0, "disagree": 0, "too_close_to_tell": 6}}, "all methods": {"on_each_member's_sign": {"agree": 4, "disagree": 0}, "on_each_pair's_order": {"agree": 0, "disagree": 0, "too_close_to_tell": 6}}, "r²SCAN+rVV10 against rev-vdW-DF2": {"on_each_member's_sign": {"agree": 4, "disagree": 0}, "on_each_pair's_order": {"agree": 3, "disagree": 0, "too_close_to_tell": 3}, "mean_difference": 0.0325, "mean_absolute_difference_as_percent_of_the_mean_size": 40.1, "mean_absolute_difference_in_changes_between_members_as_percent_of_their_mean_size": 387.2}, "optB88-vdW against rev-vdW-DF2": {"on_each_member's_sign": {"agree": 4, "disagree": 0}, "on_each_pair's_order": {"agree": 0, "disagree": 0, "too_close_to_tell": 6}, "mean_difference": -0.03, "mean_absolute_difference_as_percent_of_the_mean_size": 10.2, "mean_absolute_difference_in_changes_between_members_as_percent_of_their_mean_size": 102.6}, "RPBE against rev-vdW-DF2": {"on_each_member's_sign": {"agree": 4, "disagree": 0}, "on_each_pair's_order": {"agree": 5, "disagree": 0, "too_close_to_tell": 1}, "mean_difference": -0.075, "mean_absolute_difference_as_percent_of_the_mean_size": 22.6, "mean_absolute_difference_in_changes_between_members_as_percent_of_their_mean_size": 246.2}}}]}